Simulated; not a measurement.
{"formula": "Mg4Ga3", "space_group": "P6_3/m", "property": "electric field gradients and quadrupole couplings", "method": {"name": "r²SCAN", "program": "dft", "known_error": "In our tests on 74 crystals, 83 quadrupole couplings of various elements lay typically 10% from the measured ones, and within 25% four times in five, though small ones can be far off."}, "notes": ["The gradients are for atoms at rest. Vzz is the tensor's principal value of largest size. A coupling is the size of eQVzz/h, for the isotope's tabulated quadrupole moment Q (Stone, IAEA, INDC(NDS)-0833, 2021). A site's number counts its element's sites in the structure's order."], "caution": "Some of these results are doubtful; see the notes after them.", "structure": {"cell": {"a": 8.045, "c": 4.849}, "sites": [["Mg", "2c", "1/3", "2/3", 0.25], ["Mg", "6h", 0.0208, 0.2391, 0.25], ["Ga", "6h", 0.4693, 0.3832, 0.25]], "relaxed_in": "r²SCAN", "starting_structure": "a calculated one from the Open Quantum Materials Database"}, "values": {"sites": {"Mg1": {"Vzz_1e21_V_per_m2": 0.4, "asymmetry": 0.0, "isotope": "25Mg", "quadrupole_coupling_size_MHz": 1.92, "highest_NQR_line_MHz": 0.577}, "Mg2": {"Vzz_1e21_V_per_m2": -0.15, "asymmetry": 0.08, "isotope": "25Mg", "quadrupole_coupling_size_MHz": 0.743, "highest_NQR_line_MHz": 0.223}, "Ga": {"Vzz_1e21_V_per_m2": -2.82, "asymmetry": 0.75, "Vzz_axis": "at right angles to c (towards a neighbouring Mg)", "isotope": "69Ga", "quadrupole_coupling_size_MHz": 11.7, "highest_NQR_line_MHz": 6.36}}}, "ground_state": {"method": "r²SCAN", "program": "dft", "energy_above_hull_meV_per_atom": 99, "magnetic_order": "none"}, "notes_on_the_results": {"notes": ["At Ga, a coarser mesh of k-points changes the gradient by 7%.", "By Löwdin's projections, Ga's p orbital along the axis of Vzz holds 1.03 electrons, and the two across it 0.88 each on average. These counts move charge from anions to cations, so they compare only between sites with like neighbours, and to about 0.03 electron. In our tests an imbalance of under 0.2 electron followed the gradient poorly.", "At Mg1 and Mg2, a coarser mesh of k-points may change the gradient by up to a quarter, or by 0.04 × 10²¹ V/m² where it is small.", "The remaining notes are on the crystal's structure and ground state.", "Another structure of this formula, one from Alexandria in space group P-3, lies 60 meV per atom below the crystal."]}, "run_times": {"this_property": ["r²SCAN single point with electric field gradients (14 atoms, 832 k-points): 13 s on 16 vCPUs (Intel Xeon).", "r²SCAN single point with electric field gradients (14 atoms, 360 k-points): 30 s on 4 vCPUs (Intel Xeon).", "r²SCAN single point (14 atoms, 490 k-points): 17 s on 16 vCPUs (Intel Xeon).", "Together these used 10 vCPU-minutes."]}}